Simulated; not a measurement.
{"material": "amorphous SiO₂/largely crystalline HfO₂ with an oxide layer of 50% Sn and 50% Sr", "family": "dipole layers between amorphous silica and largely crystalline hafnia", "design": {"dopant": "Sr", "codopant": "Sn", "share": 50}, "added_cations_1e14_per_cm2": {"Sn": 3.63, "Sr": 3.63}, "method": "Learned potentials made this structure. NEP89 quenched the two films, and PET-MAD relaxed them, and then, with every mass set to 25 u, melted the middle of the stack at 5000 K, held it at 3200 K for 4.5 ps, cooled it to 1400 K in 9 ps and then to 100 K, and relaxed it. r²SCAN at 500 eV (PAW, Γ point, dipole correction) then relaxed it for up to 12 steps, towards 0.12 eV/Å. Atoms tagged 0 stayed where the potentials put them, and those tagged 2 moved as one body. The undoped stacks' and crystalline oxides' values were calculated beforehand in the DFT code, with the same PAW files. A threshold shift is the vacuum step of a blank, which is the same stack with a layer of HfO₂, less this stack's.", "check_against_measurements": "This method missed its check: for six elements, differences between mean shifts were 0.32 V off, where 0.25 was allowed and predicting no change gives 0.44. That supports a large change's direction, and not its size. The other quantities are unchecked. No measured shift was compared for Sn. Measured with Sr alone, in other stacks: the most negative of five caps of unknown dose (Kirsch et al., Applied Physics Letters, 2008), whose shifts were 0.25 to 0.6 V in size (Sivasubramani et al., VLSI Symposium 2007).", "limits": "There is no silicon channel, gate metal or fixed charge, and the layer was put at the interface by hand. The potentials have no explicit long-range electrostatics. PET-MAD's energies favour large dipoles more than r²SCAN's do, so it probably exaggerates differences between layers. The slab's free faces can set its gap. The melt's height is fixed by an assumed volume for each oxide, which the added thickness mostly repeats.", "note": "This is one small glass. Its step scatters from glass to glass by 0.6 to 1.2 V, depending on the layer, so only the mean of many is a prediction. A state's shares are as the DFT code divides it among the atoms, and another division would give other shares.", "zero_of_the_shifts": "The blank only adds HfO₂ to HfO₂, which should shift nothing, yet its vacuum step lies 0.26 ± 0.05 V from that of the stack with no layer, for an unknown cause. So the zero of these shifts is unsure by about that much, and those from the blank were mostly more negative than the measured ones.", "threshold_shift_of_all_cells_V": {"mean": -0.624, "standard_error": 0.077, "cells": 123, "mean_from_the_stack_with_no_layer": -0.378}, "r2SCAN": {"vacuum_step_hafnia_less_silica_eV": -0.784, "slab_gap_eV": 3.46, "highest_filled_state_shares": {"O": 0.96, "Si": 0.01, "Hf": 0.01, "Sn": 0.02, "Sr": 0.0}, "lowest_empty_state_shares": {"O": 0.59, "Si": 0.05, "Hf": 0.11, "Sn": 0.23, "Sr": 0.02}, "threshold_shift_V": -0.132, "largest_force_left_eV_per_angstrom": 0.073, "dopants": {"Sn": {"effective_coordination_number": 5.01, "oxygen_bond_angstrom": 2.03, "share_of_its_oxygens_on_Si": 0.44, "share_of_its_oxygens_on_Hf": 0.61}, "Sr": {"effective_coordination_number": 4.84, "oxygen_bond_angstrom": 2.508, "share_of_its_oxygens_on_Si": 0.32, "share_of_its_oxygens_on_Hf": 0.68}}, "Si_O_Si_bridges": 42, "oxygens_on_one_Si": 12, "O_O_bonds": 0}, "structure_from_the_learned_potentials": {"cell_angstrom": [10.5, 10.5, 30.0], "elements": "O O O O O O O O O O Si O O Si O Si O Si Si Si O O Si O Si Si O O O O O O O O O Si Si Si Si O O O O Si Si Si Si O O O O O O Si O Si Si Si O Si Si O O O Si O O O O O O O O O Hf O O Hf O O O O Hf Hf O Hf Hf O O O O O O O Hf Hf Hf O O O Hf O O O O Hf O O O O O Hf Hf O O O O Hf O O O Hf Hf O O Hf Hf O O O Hf O Hf O O Hf Hf O Hf O Hf O O O O O O Sn Sr Sr Sr Sn O Sr O O O Sn O O O O O Sn", "tags": "11111101011001100110110011000111111010000000110010101101010001010100000021221212222211112112111112211221111222121222221121212211222221111121221111111111111111111111", "positions_angstrom": [[1.796, 3.131, 11.894], [4.604, 9.17, 12.824], [9.271, 10.055, 11.146], [1.158, 0.595, 10.594], [9.385, 5.218, 11.687], [6.867, 5.977, 12.731], [4.453, 9.65, 7.199], [7.905, 3.463, 12.883], [8.537, 1.467, 6.75], [8.888, 7.54, 11.008], [5.164, 5.914, 12.793], [7.376, 3.233, 5.438], [0.946, 4.693, 7.439], [1.559, 3.182, 13.523], [5.842, 0.249, 11.087], [6.876, 3.673, 9.361], [5.668, 2.308, 6.962], [3.807, 1.59, 14.371], [0.975, 2.282, 10.768], [7.638, 4.477, 6.478], [7.179, 4.664, 10.546], [7.002, 2.11, 9.785], [7.037, 1.801, 6.223], [3.736, 7.984, 9.258], [7.839, 4.914, 11.975], [10.314, 10.305, 9.981], [4.227, 7.091, 6.851], [0.634, 2.072, 7.031], [2.06, 8.692, 7.333], [0.928, 6.598, 10.708], [4.971, 4.346, 13.038], [4.497, 6.353, 11.305], [4.174, 2.849, 15.41], [9.912, 2.312, 11.379], [0.026, 7.258, 15.355], [10.15, 5.696, 7.463], [8.853, 8.779, 12.071], [1.544, 3.213, 7.769], [5.978, 0.838, 9.61], [6.539, 0.26, 5.846], [0.088, 8.867, 9.165], [5.784, 6.479, 8.828], [7.687, 3.846, 7.976], [4.573, 2.698, 8.088], [5.924, 9.362, 11.924], [5.026, 7.214, 10.028], [0.469, 8.68, 7.583], [9.09, 5.178, 6.338], [5.969, 8.316, 10.664], [5.279, 3.87, 9.003], [7.362, 9.104, 12.648], [10.352, 9.984, 6.807], [10.428, 3.22, 13.729], [9.283, 2.391, 12.903], [9.738, 0.863, 8.938], [0.491, 8.527, 14.552], [5.798, 6.813, 7.221], [9.901, 6.318, 10.519], [4.536, 1.378, 9.044], [9.944, 0.983, 7.337], [3.575, 8.362, 7.669], [4.491, 6.73, 13.98], [6.461, 5.6, 6.392], [2.268, 1.756, 13.912], [6.073, 9.755, 7.062], [5.049, 1.669, 13.383], [9.519, 5.755, 8.956], [6.605, 8.215, 6.91], [3.15, 3.108, 7.428], [6.627, 10.364, 8.478], [1.504, 2.949, 9.356], [10.481, 7.232, 7.066], [4.746, 1.22, 22.745], [8.897, 2.507, 19.842], [1.244, 7.941, 24.135], [1.241, 9.195, 22.552], [6.606, 1.786, 15.658], [6.492, 5.356, 23.034], [6.583, 0.579, 20.884], [1.246, 6.47, 22.747], [6.492, 3.982, 24.505], [8.24, 9.197, 22.552], [9.993, 5.358, 23.035], [4.745, 2.689, 24.136], [3.005, 4.805, 20.886], [10.323, 2.663, 18.136], [7.354, 3.108, 17.15], [9.779, 5.447, 20.933], [8.243, 6.472, 22.744], [9.202, 2.495, 16.25], [8.921, 4.196, 18.026], [1.247, 3.944, 22.555], [1.499, 10.073, 18.567], [6.457, 3.859, 18.766], [2.402, 2.73, 21.003], [1.252, 9.507, 20.34], [4.782, 4.576, 19.647], [2.995, 1.542, 24.562], [2.993, 3.983, 24.513], [4.166, 2.597, 20.038], [8.168, 4.432, 20.098], [9.989, 1.543, 24.562], [2.995, 6.793, 24.562], [4.199, 0.566, 17.736], [7.729, 9.86, 16.304], [5.854, 0.134, 16.504], [7.943, 9.011, 19.555], [6.493, 9.233, 24.51], [8.244, 1.225, 22.736], [4.744, 6.472, 22.743], [2.611, 7.945, 20.528], [9.991, 0.107, 23.035], [8.779, 7.575, 20.608], [6.492, 6.791, 24.562], [9.993, 6.793, 24.561], [4.75, 9.196, 22.55], [4.741, 3.944, 22.554], [2.993, 0.107, 23.035], [9.525, 0.748, 18.004], [4.928, 6.566, 19.386], [1.242, 1.22, 22.752], [4.479, 7.907, 20.714], [4.745, 7.941, 24.134], [10.019, 0.02, 20.904], [2.994, 9.234, 24.504], [8.243, 2.691, 24.131], [6.081, 3.21, 14.223], [6.437, 5.06, 21.001], [8.244, 3.949, 22.549], [6.498, 1.54, 24.559], [8.243, 7.942, 24.136], [9.992, 3.985, 24.506], [6.496, 0.104, 23.034], [1.157, 2.916, 19.648], [1.984, 8.523, 13.812], [8.354, 0.506, 19.704], [4.99, 0.766, 19.638], [8.019, 6.367, 19.307], [1.243, 2.693, 24.139], [6.65, 1.085, 18.289], [2.994, 5.355, 23.039], [9.988, 9.234, 24.507], [5.054, 9.263, 19.518], [0.059, 7.908, 19.997], [3.69, 4.509, 17.944], [1.655, 1.857, 16.866], [2.714, 8.58, 16.37], [9.203, 0.529, 15.798], [6.628, 7.652, 17.848], [2.274, 8.277, 11.465], [1.354, 5.905, 19.357], [2.381, 10.446, 16.891], [2.888, 0.492, 20.922], [9.906, 5.069, 15.545], [0.387, 9.981, 15.433], [8.869, 1.118, 13.76], [9.975, 8.678, 13.221], [2.625, 3.65, 16.528], [0.914, 4.358, 17.295], [1.994, 4.287, 14.617], [5.444, 8.741, 15.962], [3.875, 0.21, 15.222], [6.92, 4.36, 15.695], [3.876, 8.496, 14.717]]}, "structure_after_r2SCAN": {"cell_angstrom": [10.5, 10.5, 30.0], "elements": "O O O O O O O O O O Si O O Si O Si O Si Si Si O O Si O Si Si O O O O O O O O O Si Si Si Si O O O O Si Si Si Si O O O O O O Si O Si Si Si O Si Si O O O Si O O O O O O O O O Hf O O Hf O O O O Hf Hf O Hf Hf O O O O O O O Hf Hf Hf O O O Hf O O O O Hf O O O O O Hf Hf O O O O Hf O O O Hf Hf O O Hf Hf O O O Hf O Hf O O Hf Hf O Hf O Hf O O O O O O Sn Sr Sr Sr Sn O Sr O O O Sn O O O O O Sn", "tags": "11111101011001100110110011000111111010000000110010101101010001010100000021221212222211112112111112211221111222121222221121212211222221111121221111111111111111111111", "positions_angstrom": [[1.938, 3.013, 11.82], [4.666, 8.986, 12.735], [9.296, 10.022, 11.134], [1.205, 0.534, 10.541], [9.492, 5.184, 11.669], [6.965, 5.864, 12.724], [4.453, 9.65, 7.199], [8.053, 3.352, 12.814], [8.537, 1.467, 6.75], [8.908, 7.496, 10.972], [5.268, 5.734, 12.705], [7.376, 3.233, 5.438], [0.946, 4.693, 7.439], [1.716, 3.008, 13.437], [5.862, 0.174, 11.05], [6.876, 3.673, 9.361], [5.668, 2.308, 6.962], [3.939, 1.353, 14.19], [1.048, 2.219, 10.724], [7.638, 4.477, 6.478], [7.27, 4.637, 10.533], [6.994, 2.11, 9.794], [7.037, 1.801, 6.223], [3.736, 7.984, 9.258], [7.958, 4.833, 11.957], [10.317, 10.298, 9.964], [4.227, 7.091, 6.851], [0.634, 2.072, 7.031], [2.06, 8.692, 7.333], [0.973, 6.62, 10.619], [5.123, 4.146, 12.826], [4.577, 6.279, 11.275], [4.341, 2.597, 15.238], [9.994, 2.282, 11.287], [0.081, 7.087, 15.237], [10.15, 5.696, 7.463], [8.903, 8.724, 12.038], [1.544, 3.213, 7.769], [5.978, 0.838, 9.61], [6.539, 0.26, 5.846], [0.088, 8.867, 9.165], [5.784, 6.479, 8.828], [7.687, 3.846, 7.976], [4.573, 2.698, 8.088], [5.987, 9.282, 11.868], [5.035, 7.196, 10.025], [0.469, 8.68, 7.583], [9.09, 5.178, 6.338], [6.05, 8.264, 10.599], [5.279, 3.87, 9.003], [7.416, 9.048, 12.62], [10.352, 9.984, 6.807], [10.586, 3.078, 13.643], [9.414, 2.284, 12.823], [9.738, 0.863, 8.938], [0.628, 8.314, 14.423], [5.798, 6.813, 7.221], [9.948, 6.3, 10.495], [4.536, 1.378, 9.044], [9.944, 0.983, 7.337], [3.575, 8.362, 7.669], [4.591, 6.44, 13.954], [6.461, 5.6, 6.392], [2.391, 1.551, 13.767], [6.073, 9.755, 7.062], [5.162, 1.47, 13.191], [9.519, 5.755, 8.956], [6.605, 8.215, 6.91], [3.15, 3.108, 7.428], [6.627, 10.364, 8.478], [1.504, 2.949, 9.356], [10.481, 7.232, 7.066], [5.094, 0.841, 22.45], [9.23, 2.159, 19.58], [1.592, 7.562, 23.84], [1.59, 8.816, 22.257], [6.799, 1.516, 15.391], [6.841, 4.977, 22.74], [6.91, 0.219, 20.6], [1.594, 6.09, 22.452], [6.84, 3.603, 24.21], [8.588, 8.818, 22.257], [10.342, 4.979, 22.74], [5.094, 2.31, 23.842], [3.333, 4.448, 20.632], [10.589, 2.343, 17.901], [7.584, 2.772, 16.922], [10.11, 5.101, 20.636], [8.591, 6.093, 22.45], [9.425, 2.226, 16.023], [9.159, 3.87, 17.786], [1.595, 3.565, 22.26], [1.714, 9.872, 18.35], [6.743, 3.442, 18.586], [2.709, 2.347, 20.732], [1.572, 9.129, 20.062], [5.096, 4.237, 19.431], [3.344, 1.163, 24.268], [3.341, 3.604, 24.218], [4.459, 2.254, 19.761], [8.48, 4.096, 19.825], [10.337, 1.164, 24.267], [3.344, 6.414, 24.268], [4.439, 0.291, 17.513], [7.945, 9.567, 15.982], [6.08, -0.143, 16.253], [8.271, 8.666, 19.261], [6.841, 8.854, 24.215], [8.592, 0.846, 22.442], [5.092, 6.093, 22.448], [2.952, 7.588, 20.202], [10.339, -0.272, 22.741], [9.115, 7.23, 20.303], [6.84, 6.412, 24.267], [10.342, 6.414, 24.266], [5.098, 8.817, 22.255], [5.089, 3.565, 22.259], [3.341, -0.272, 22.74], [9.774, 0.428, 17.71], [5.285, 6.222, 19.109], [1.591, 0.841, 22.457], [4.82, 7.568, 20.407], [5.093, 7.562, 23.84], [10.341, -0.352, 20.619], [3.342, 8.855, 24.209], [8.592, 2.312, 23.836], [6.18, 3.01, 14.071], [6.769, 4.759, 20.726], [8.592, 3.57, 22.254], [6.846, 1.161, 24.265], [8.591, 7.562, 23.841], [10.34, 3.606, 24.211], [6.844, -0.275, 22.739], [1.468, 2.554, 19.392], [2.101, 8.224, 13.683], [8.664, 0.158, 19.451], [5.28, 0.429, 19.39], [8.327, 6.031, 19.019], [1.592, 2.314, 23.844], [6.929, 0.748, 18.015], [3.343, 4.976, 22.745], [10.337, 8.855, 24.212], [5.378, 8.923, 19.209], [0.382, 7.562, 19.65], [3.951, 4.253, 17.745], [1.879, 1.623, 16.653], [2.882, 8.32, 16.234], [9.418, 0.267, 15.585], [6.938, 7.358, 17.546], [2.232, 8.379, 11.35], [1.692, 5.556, 19.147], [2.607, 10.214, 16.689], [3.244, 0.116, 20.632], [10.1, 4.861, 15.46], [0.631, 9.786, 15.25], [9.06, 0.944, 13.589], [10.084, 8.575, 13.124], [2.845, 3.419, 16.37], [1.138, 4.095, 17.139], [2.201, 4.101, 14.506], [5.62, 8.489, 15.748], [4.014, -0.034, 15.02], [7.045, 4.092, 15.559], [4.001, 8.225, 14.585]]}, "run_times": ["melt and quench of 2 cells with the learned potential PET-MAD, 64 runs (164 atoms): 2,154 to 6,388 s each on 4 vCPUs (AMD EPYC, Intel Xeon).", "r²SCAN relaxation, 127 runs (164 atoms): 113 to 1,072 s each on 16 vCPUs (AMD EPYC, Intel Xeon).", "HSE06 single point, 3 runs (164 atoms): 432 to 1,224 s each on 16 vCPUs (AMD EPYC, Intel Xeon)."]}